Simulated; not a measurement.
{"formula": "Na4LiCoF8", "space_group": "Cmmm", "property": "magnetic ground state among collinear orders", "method": {"name": "r²SCAN+U (U = 2.3 eV on Co)", "program": "dft", "known_error": "On oxides and halides with a U in our tests, it told rightly whether a magnet has a net moment or is an antiferromagnet in 158 of 184, missed measured ordered moments by 0.3 μB on average, and gave an order to 10 of 11 that really have none. Its competing phases and elements may have used any of our builds. Put on one zero, their energies agreed within 0.13 meV per atom in nine of ten, but about one magnetic run in fifty ended in another state."}, "notes": ["The moments are spins alone, and a site's is that within a sphere whose radius is about 0.4 of its atom's shortest bond.", "A label such as F2 counts that element's sites, in the structure's order.", "In our tests on five chlorides and bromides, the gap in r²SCAN with a U was up to 1.5 eV too narrow. We have tested no fluoride, whose gap may be several eV too narrow."], "caution": "Some of these results are doubtful; see the notes after them.", "structure": {"cell": {"a": 6.508, "b": 9.038, "c": 6.315}, "sites": [["Na", "8m", 0.25, 0.25, 0.2398], ["Li", "2a", 0, 0, 0], ["Co", "2d", 0, 0, 0.5], ["F", "4i", 0, 0.2122, 0], ["F", "4j", 0, 0.217, 0.5], ["F", "8o", 0.1976, 0, 0.2772]], "relaxed_in": "r²SCAN+U (U = 2.3 eV on Co)", "starting_structure": "a calculated one, made by putting other elements into a structure from the Materials Project or the Crystallography Open Database and relaxing it with the learned potential PET-OMat"}, "values": {"magnetic_order": "antiferromagnetic", "kind_of_order_is_decided_in_this_method": false, "net_moment_μB_per_formula_unit": 0.0, "site_moments_μB": {"Co": [3.14, -3.14], "F2": [0.08, -0.08], "F3": [0.12, -0.12]}, "list_of_orders": [{"order": "the ground state's order (spins opposed in all of the Co–Co pairs at 5.57 Å and all at 6.31 Å)", "energy_meV_per_magnetic_atom": -0.3}, {"order": "spins opposed in none of the Co–Co pairs at 5.57 Å and all at 6.31 Å", "energy_meV_per_magnetic_atom": -0.2}, {"order": "spins opposed in all of the Co–Co pairs at 5.57 Å and none at 6.31 Å", "energy_meV_per_magnetic_atom": -0.1}, {"order": "spins opposed in half of the Co–Co pairs at 5.57 Å and none at 6.31 Å", "energy_meV_per_magnetic_atom": -0.1}, {"order": "parallel spins", "energy_meV_per_magnetic_atom": 0}]}, "ground_state": {"method": "r²SCAN+U", "program": "dft", "energy_above_hull_meV_per_atom": 36}, "notes_on_the_results": {"notes": ["By their coarse meshes of k-points, the list's energies can be several meV off.", "The lowest orders that were compared lie within 1 meV per magnetic atom of each other, so in this method the crystal would order only below about 10 K, if at all, unless other pairs of spins couple more strongly.", "The magnetic order is undecided, since the lowest states are too close to rank with confidence. One of them has a net moment of 4.0 μB per formula unit, and the values are for another. Spins are opposed in all of the Co–Co pairs at 5.57 Å and in all at 6.31 Å.", "This is the lowest state found from ten collinear starts. The list's distances and energies, per Co, are from rougher runs with fewer k-points, on one structure close to the final one. With the two compared states relaxed and with the full k-points, this state lies 0.4 meV per Co below parallel spins. In the rougher runs, an opposed order at −0.3 meV per Co has a gap in r²SCAN+U that is 0.07 eV wider than parallel spins'.", "The electrons with a U may settle in several states, and this is the lowest that a search found in this cell."]}}